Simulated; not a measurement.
{"formula": "SrRh5P2", "space_group": "Immm", "property": "phonon-limited electrical resistivity", "method": {"name": "An attempt at harmonic phonons and their coupling to the electrons by linear response in r²SCAN, without spin–orbit coupling", "program": "dft", "known_error": "In our tests, several metals that have been made had an imaginary phonon in PBEsol, and of the 48 that didn't, three had one in r²SCAN."}, "values": {"resistivity_300K_microohm_cm": null}, "structure": {"cell": {"a": 3.905, "b": 6.731, "c": 9.606}, "sites": [["Sr", "2a", 0, 0, 0], ["Rh", "2d", 0.5, 0, 0.5], ["Rh", "8l", 0, 0.1981, 0.3447], ["P", "4j", 0.5, 0, 0.265]], "relaxed_in": "r²SCAN", "starting_structure": "a calculated one from the Alexandria database"}, "ground_state": {"method": "r²SCAN", "program": "dft", "energy_above_hull_meV_per_atom": 0, "magnetic_order": "none"}, "notes_on_the_results": {"notes": ["No value is given. In r²SCAN it has an imaginary harmonic phonon, of 1.8i meV at q = (0, 0, 1) in the reciprocal axes of the cell that is given, which is small enough to be an error of the meshes or the functional. In that phonon, Rh has 85% of the atoms' mean square displacement and Sr 11%. That displacement is 87% along b and 13% along c. Of the mean square motion between Rh and its nearest neighbours (P), 28% is along the bonds and the rest across them. There were 2 runs, in which the phonons' mesh, the k-points and the Fermi surface's mesh stood for supercells of the following widths. At 12, 35 and 94 Å, a calculated phonon was imaginary, at 1.9i meV. At 12, 47 and 94 Å, a calculated phonon was imaginary, at 1.8i meV."]}, "run_times": {"this_property": ["r²SCAN single point, 2 runs (8 atoms): 7 s (72 k-points) and 21 s (675 k-points) on 4 vCPUs (Intel Xeon).", "r²SCAN relaxation (8 atoms, 288 k-points, 3 steps): 4 s on 16 vCPUs (AMD EPYC).", "r²SCAN DFPT electron–phonon coupling with its ground state, Boltzmann resistivity and Eliashberg equations, completed despite an imaginary phonon, 2 runs (8 atoms, 12-point q-mesh, 6,144-point fine k- and q-mesh): 13 min (324 k-points) and 27 min (768 k-points) on 60 vCPUs.", "Together these used 40 vCPU-hours."]}}